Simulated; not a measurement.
{"material": "amorphous La₄₉Al₂₈Zr₂₃ oxide", "family": "amorphous high-κ oxides", "design": {"base": "La", "second": "Al", "second_percent": 28, "third": "Zr", "third_percent": 23, "fourth": null, "fourth_percent": 0, "nitrogen": 0}, "nominal_atomic_percent": {"Al": 10.71, "La": 18.74, "O": 61.76, "Zr": 8.8}, "method": "The learned potential PET-MAD-S 1.6 cooled 6 melts of about 102 atoms (starting temperature 4300 to 4500 K) at 94 to 98 K/ps, with its pressure corrected to DFT's, to 45% of their starting temperature, and then to 300 K in a few ps. r²SCAN+rVV10 then relaxed each glass's atoms and volume at 0 K. Springs kept the hot anions from pairing. So fast a quench leaves more disorder than a real glass has, and the composition may really crystallise or unmix. VASP then calculated the cells in r²SCAN+rVV10 at one k-point, without spin. A cell counts as relaxed if no force is over 0.15 eV/Å. A learned potential proposes how the ions follow a strain or a field, and directions in which it slides are pinned. That can leave one cell's modulus a fifth too high. The moduli are Voigt's averages, an upper bound. Neighbours are counted within 1.32 times the cation's usual distance to its three nearest anions, and their means are over the cations. The mean bond length averages each kind of bond's median. The formation energy is from the elements' crystals and molecules, whose runs had their own cutoff and k-meshes, with no correction. The electrons' responses are plain r²SCAN's. The spectrum is of independent electrons on a finer mesh, with the empty bands raised by HSE06's shift. Tauc's line is fitted where α is 30,000 to 200,000 per cm, and no gap is given where it ends well below the cells' lowest transitions. The index is at 633 nm, from ε∞ in a finite field, with that spectrum's dispersion.", "check_against_measurements": {"summary": "Against measurements on dense films and bulk glasses of oxides and oxynitrides, this method's mean error, and its root-mean-square error in a change, were: density 1% low and 5% (45 cases); Young's modulus 18% low and 21% (29 cases); index 1% high and 3% (34 cases); dielectric constant κ 3% low and 37% (76 cases); Tauc gap 13% low and 23% (31 cases, and 1 with no value). Over amorphous materials of all sorts, they were 1% high and 2% for 50 bond lengths, and 1% high and 13% for 53 coordination numbers. No formation energy or thermal conductivity was compared.", "properties": {"density": {"bar": "met", "least_change_taken_as_resolved": "12%"}, "Young's modulus": {"bar": "missed, with an error in a change of 21% (23% among films), against a bar of 11% and 64% for predicting no change", "least_change_taken_as_resolved": "26%"}, "refractive index": {"bar": "missed, with an error in a change of 4.1% among films, against a bar of 3.5% and 19% for predicting no change", "least_change_taken_as_resolved": "7%"}, "dielectric constant κ": {"bar": "missed, with an error in a change of 37% (45% among films), against a bar of 15% and 90% for predicting no change", "least_change_taken_as_resolved": "57%"}, "Tauc gap": {"bar": "missed, with an error in a change of 23%, against a bar of 9% and 39% for predicting no change", "least_change_taken_as_resolved": "26%"}, "mean bond length": {"bar": "missed, with an error in a change of 2.7% among films, against a bar of 2% and 22% for predicting no change", "least_change_taken_as_resolved": "4%"}, "mean coordination number": {"bar": "missed, with an error in a change of 13% (15% among films), against a bar of 10% and 69% for predicting no change", "least_change_taken_as_resolved": "17%"}}}, "known_limit": "In the comparison with measurements, five of nine films with much La or Zr had a calculated κ of 1.6 to 1.8 times the measured one, though two of LaLuO₃ had a third too little. So a rise in κ that comes from adding either may not be real.", "density_g_per_cm3": {"mean": 5.415, "standard_error": 0.041, "cells": 6}, "youngs_modulus_gpa": {"mean": 98.151, "standard_error": 4.198, "cells": 6}, "refractive_index": {"mean": 2.006, "standard_error": 0.006, "cells": 4}, "static_dielectric_constant": {"mean": 20.918, "standard_error": 0.581, "cells": 4}, "tauc_gap_ev": {"mean": 5.374, "standard_error": 0.051, "cells": 4}, "mean_coordination": {"mean": 6.043, "standard_error": 0.063, "cells": 6}, "mean_bond_length_angstrom": {"mean": 2.268, "standard_error": 0.009, "cells": 6}, "formation_energy_ev_per_atom": {"mean": -3.603, "standard_error": 0.007, "cells": 6}, "reuss_lower_bound_on_youngs_modulus_gpa": 91.767, "neighbours": {"Al": {"O": {"number": 4.227, "median_distance_angstrom": 1.773}}, "La": {"O": {"number": 7.105, "median_distance_angstrom": 2.501}}, "O": {"Al": {"number": 0.738, "median_distance_angstrom": 1.773}, "La": {"number": 2.143, "median_distance_angstrom": 2.501}, "Zr": {"number": 0.86, "median_distance_angstrom": 2.11}}, "Zr": {"O": {"number": 6.019, "median_distance_angstrom": 2.11}}}, "spectrum": {"note": "Near and below the gap it includes the defect states that so fast a quench leaves.", "photon_energy_ev": [4.4, 4.9, 5.4, 5.9, 6.4, 6.9, 7.4, 7.9, 8.4], "epsilon_2": [0.0, 0.0, 0.04, 0.422, 1.445, 2.998, 4.132, 4.309, 4.352]}, "notes_on_the_results": {"remarks": ["HSE06's highest filled and lowest empty levels at Γ, which may be a defect's, lie 5.41, 5.04, 5.39, 5.11 eV apart in the cells. It puts the six levels on each side of the gap 1.15 eV further apart, on average, than r²SCAN does.", "Tauc's line is fitted to the cells' mean r²SCAN spectrum of independent electrons, raised by that much, where α is 30,000 to 200,000 cm⁻¹. α first reaches 10,000 cm⁻¹ at 5.55 eV and 100,000 cm⁻¹ at 6.15 eV.", "The cells' own indices are 2.011, 2.016, 2.010, 1.990, and those cells' mean density is 5.450 g/cm³."]}, "run_times": ["melt and quench on the learned potential PET-MAD-S 1.6 (with VASP's single points, to correct its pressure), 6 runs (102 atoms): 8,318 to 8,882 s each on 4 vCPUs (AMD EPYC).", "r²SCAN+rVV10 relaxation in VASP, 6 runs (102 atoms): 332 to 1,400 s each on 16 vCPUs (AMD EPYC, Intel Xeon).", "r²SCAN response to a field in VASP, 4 runs (102 atoms): 1,962 to 3,573 s each on 16 vCPUs (AMD EPYC, Intel Xeon).", "r²SCAN+rVV10 force constants in VASP, 4 runs (102 atoms): 772 to 1,973 s each on 16 vCPUs (AMD EPYC, Intel Xeon).", "r²SCAN+rVV10 elastic constants in VASP, 6 runs (102 atoms): 1,376 to 2,970 s each on 16 vCPUs (AMD EPYC, Intel Xeon).", "HSE06 levels in VASP, 4 runs (102 atoms): 460 to 773 s each on 16 vCPUs (AMD EPYC).", "r²SCAN optical spectrum in VASP, 4 runs (102 atoms): 865 to 1,169 s each on 16 vCPUs (Intel Xeon)."]}